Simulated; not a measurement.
{"step": "CH3NCCH2* → CH3NCCH* + H*", "face": "Ru(10-11)", "about": "Part of a network of reactions for the thermal atomic layer deposition of Ru on itself. The slab was cut from the crystal at rev-vdW-DF2's lattice (a = 2.711, c = 4.276 Å), and is 6.5 Å thick, with its lowest 50% of atoms held. In rev-vdW-DF2 its surface energy is 10% above that of the lowest face that was tried, (0001). In rev-vdW-DF2's tests of this slab with Cl, CO and an adatom, a finer k-mesh than the energies' moved an energy of adsorption by up to 0.02 eV (1.0%), a wider cell (where the site was the same) by 0.008 eV (0.4%), and more held layers by 0.09 eV (4.8%), where the percentages are of those energies' mean size.", "method": "Plane-wave PAW DFT in our DFT code. rev-vdW-DF2 made the structures and vibrations, from starts that learned potentials proposed, and r²SCAN+rVV10, optB88-vdW and RPBE are single points on those structures. optB88-vdW is close kin to rev-vdW-DF2, so their agreement shows little, and RPBE has no dispersion, so it binds large fragments too weakly. A star marks what is adsorbed. Each fragment is alone in its cell on a clean face, where a film that grows is crowded and rough. Energies are electronic, with no zero-point energy unless they say so. The slab is Ru56, with its lowest 28 atoms held, in a cell of 0.93 nm² by 22.5 Å, with a dipole correction. Its k-mesh is 2×2 shifted for structures and 3×3 for energies, which are extrapolated from a Gaussian smearing of 0.2 eV. Each energy had a search for lower electronic states. rev-vdW-DF2's also tested for a magnet, and the other methods have spin only where it found one. Wavenumbers are with the slab held still, so by the reduced mass the stretch of a bond to one of its atoms is too low, by up to about half where that atom is much the lighter. Reactants and products are each at their lowest found, and apart, from runs that aren't among those timed here. Free molecules and solids were relaxed in rev-vdW-DF2 too, in cells and meshes of their own, and each method has one cutoff for them and the slab. Atoms count as bonded within 1.22 times the sum of their covalent radii plus 0.1 Å, and hollows of different stacking aren't told apart.", "search": "The learned potential PET-MAD began 18 scans and 40 guesses with the bonds half made, and refined the lowest, which it also tried at 24 other places. Another learned potential climbed from 32 copies of the lowest tops. DFT tried 2 of the lowest paths, and a lower one may exist. Moves between sites and conformers are taken to be faster than the step. One calculator jumped between all these structures, which is the likely cause of any warning on its trajectory's energy.", "known_errors": ["Against 15 barriers of small molecules on Ru, Rh, Ir and NiAl, derived from measurements (three are those of functionals that match molecular beams, one of them RPBE), the mean absolute error was 0.41 eV (46% of the mean size) in rev-vdW-DF2, 0.50 (55%) in r²SCAN+rVV10, 0.35 (39%) in optB88-vdW and 0.16 (18%) in RPBE. On average rev-vdW-DF2 put the 7 from the gas 0.56 eV (77%) too low, the 5 splittings on the surface 0.29 eV (31%) too low and the 3 recombinations 0.28 eV (22%) too high. In rev-vdW-DF2, 29 differences between them of over 0.2 eV (0.87 on average) were 58% off, and 86% had the right sign. So rev-vdW-DF2 missed our pass mark (0.2 eV and 25%, with differences under 50% off and 85% right in sign). RPBE met it. Trends between faces are barely tested. No measured case had a halogen, a precursor or a large ligand, or was on Mo or a silicide.", "A random 162 steps were searched again on PET-MAD alone, about three times as hard and from another seed. In rev-vdW-DF2 its top was over 0.1 eV lower (about 14% of a typical barrier) in 24, and that much higher in 11. Only 10 of the lower ones were converged saddles that lead to the products, and those were at most 0.5 eV lower.", "As a test of the program alone, VASP made r²SCAN+rVV10 single points on the same structures for 1099 steps of smaller fragments without spin. Its barriers differed from our DFT code's by a mean 0.004 eV (0.6% of their mean size), and by at most 0.03."], "outcome": "The top is a saddle that was converged on DFT's forces, with a negative curvature along its mode. DFT relaxations from its two sides gave the structures before and after it. Those could stop at 0.05 eV/Å, so either may be a shelf and no true minimum.", "top_above_the_reactants_eV": {"rev-vdW-DF2": 0.45, "r²SCAN+rVV10": 0.45, "optB88-vdW": 0.56, "RPBE": 0.51, "range": "0.11 eV, 22% of their mean size (0.11 eV without RPBE)"}, "top_above_the_free_molecule_eV": {"rev-vdW-DF2": -3.07, "r²SCAN+rVV10": -3.38, "optB88-vdW": -2.84, "RPBE": -1.63, "range": "1.75 eV, 64% of their mean size (0.54 eV without RPBE)", "signs": "agree"}, "reaction_energy_eV": {"rev-vdW-DF2": -0.29, "r²SCAN+rVV10": -0.4, "optB88-vdW": -0.14, "RPBE": -0.2, "range": "0.26 eV, 101% of their mean size (0.26 eV without RPBE)", "signs": "agree"}, "rates": {"about": "By transition-state theory, at kT/h over the highest in free energy of the top and the two sides, with no tunnelling, diffusion or count of equivalent paths. Where two fragments meet, a constant is per site, and is to be multiplied by both coverages. The adsorbate's atoms vibrate harmonically on a rigid slab, with imaginary modes and those under 50 cm⁻¹ raised to that, which understates the entropy of what is loosely bound.", "°C": [200, 300, 400], "forward": {"rev-vdW-DF2_zero_point_change_to_the_top_eV": -0.16, "rev-vdW-DF2_prefactor_over_the_top_at_300_°C_per_s": "8.2e+12", "log10_rate_constant_per_s": {"rev-vdW-DF2": [9.8, 10.4, 10.8], "r²SCAN+rVV10": [9.8, 10.4, 10.8], "optB88-vdW": [8.6, 9.4, 10.0], "RPBE": [9.1, 9.9, 10.4], "range": [1.2, 1.0, 0.8], "range_without_RPBE": [1.2, 1.0, 0.8]}}, "backward": {"rev-vdW-DF2_zero_point_change_to_the_top_eV": 0.0, "rev-vdW-DF2_prefactor_over_the_top_at_300_°C_per_s": "4.5e+12", "log10_rate_constant_per_s": {"rev-vdW-DF2": [4.7, 6.1, 7.1], "r²SCAN+rVV10": [3.6, 5.2, 6.3], "optB88-vdW": [5.2, 6.5, 7.5], "RPBE": [5.0, 6.4, 7.3], "range": [1.6, 1.3, 1.2], "range_without_RPBE": [1.6, 1.3, 1.2]}}, "from_the_gas": {"about": "Of an ideal gas that is trapped at every collision, and then either leaves or takes this step, on 15 sites a nm².", "collisions_per_site_and_s_at_10_Pa": [11000.0, 9900.0, 9100.0], "log10_chance_per_collision": {"rev-vdW-DF2": [0.0, 0.0, 0.0], "r²SCAN+rVV10": [0.0, 0.0, 0.0], "optB88-vdW": [0.0, 0.0, 0.0], "RPBE": [0.0, 0.0, 0.0], "range": [0.0, 0.0, 0.0], "range_without_RPBE": [0.0, 0.0, 0.0]}}}, "in_rev-vdW-DF2": {"apart": {"CH3NCCH2*": "C to 1 Ru; C to 2 Ru; N to 2 Ru", "CH3NCCH*": "C to 3 Ru; C to 2 Ru; N to 2 Ru", "H*": "H to 3 Ru"}, "along_the_path": {"before": {"eV_against_the_top_on_the_structures_mesh": -0.42, "parting_C1–H2_Å": 1.12, "bonded": "C to 1 Ru; C to 2 Ru; N to 2 Ru"}, "top": {"eV_against_the_top_on_the_structures_mesh": 0.0, "parting_C1–H2_Å": 1.57, "bonded": "C to 2 Ru (×2); H to 1 Ru; N to 2 Ru"}, "after": {"eV_against_the_top_on_the_structures_mesh": -0.63, "parting_C1–H2_Å": 2.83, "bonded": "C to 2 Ru (×2); H to 2 Ru; N to 2 Ru"}}, "at_the_top": {"bonds_to_the_slab_Å": {"C1–Ru(s)": [2.15, 2.17], "H2–Ru(s)": [1.69], "C4–Ru(s)": [2.01, 2.14], "N5–Ru(s)": [2.13, 2.13]}, "own_bonds_Å": {"C1–H3": 1.1, "C1–C4": 1.43, "C4–N5": 1.4, "N5–C6": 1.47, "C6–H7": 1.1, "C6–H8": 1.1, "C6–H9": 1.1}, "bader_charge_e": -0.76, "bader_charges_e": {"C1": -0.26, "H2": -0.05, "H3": 0.07, "C4": 0.1, "N5": -1.01, "C6": 0.31, "H7": 0.03, "H8": 0.04, "H9": 0.02}, "work_function_eV": {"clean": 5.2, "with_it": 4.41}, "d_band_centre_of_the_bonded_atoms_when_clean_eV": -1.38, "largest_move_of_a_slab_atom_Å": 0.15, "wavenumbers_cm-1": "913i 119 170 185 253 286 341 356 464 515 538 666 797 873 1046 1065 1075 1127 1278 1386 1426 1431 1739 2921 2981 3019 3040", "structure_Å": "C1 0.00 0.00 1.59; H2 1.17 1.05 1.72; H3 0.13 -0.59 2.51; C4 -1.21 0.64 1.18; N5 -2.57 0.55 1.49; C6 -2.97 0.50 2.91; H7 -2.60 1.39 3.43; H8 -4.07 0.46 2.97; H9 -2.55 -0.41 3.38; Ru(s) -0.69 -0.83 -0.28; Ru(s) 1.50 0.54 0.15; Ru(s) -0.75 1.93 -0.30; Ru(s) -3.36 -0.85 0.10; Ru(s) -3.38 1.95 0.11"}}, "notes": ["No barrier was sought between the gas and its adsorbed state."], "run_times": ["a search for a fragment's poses with the learned potential PET-MAD (65 atoms): 576 s on 16 vCPUs (Intel Xeon).", "a search for a step's saddles with the learned potential PET-MAD (65 atoms): 694 s on 16 vCPUs (AMD EPYC).", "rev-vdW-DF2 search for a saddle and its ends in our DFT code, with the learned potential PET-MAD choosing the steps (65 atoms): 327 s on 16 vCPUs (AMD EPYC).", "rev-vdW-DF2 relaxation of a slab in our DFT code (56 atoms): 27 s on 16 vCPUs (AMD EPYC).", "rev-vdW-DF2 single point on a slab in our DFT code, with a search for lower electronic states, 3 runs (56 to 65 atoms): 19 to 508 s each on 16 vCPUs (AMD EPYC, Intel Xeon).", "r²SCAN+rVV10 single point on a slab in our DFT code, with a search for lower electronic states, 2 runs (56 to 65 atoms): 134 to 429 s each on 16 vCPUs (AMD EPYC, Intel Xeon).", "optB88-vdW single point on a slab in our DFT code, with a search for lower electronic states, 2 runs (56 to 65 atoms): 45 to 224 s each on 16 vCPUs (AMD EPYC, Intel Xeon).", "RPBE single point on a slab in our DFT code, with a search for lower electronic states, 2 runs (56 to 65 atoms): 45 to 65 s each on 16 vCPUs (AMD EPYC, Intel Xeon).", "searches for saddles and their ends with a learned potential, and not DFT (65 atoms): 15 s on one shared H100.", "rev-vdW-DF2 force constants of an adsorbate by finite differences in our DFT code, 2 runs (65 atoms): 274 to 564 s each on 16 vCPUs (AMD EPYC, Intel Xeon)."]}